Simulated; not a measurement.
{"formula": "C22H34O4", "space_group": "P-1", "property": "electric field gradients and quadrupole couplings", "method": {"name": "r²SCAN+rVV10", "program": "dft", "known_error": "In our tests on 74 crystals, 83 quadrupole couplings of various elements lay typically 10% from the measured ones, and within 25% four times in five, though small ones can be far off."}, "notes": ["The gradients are for atoms at rest. Vzz is the tensor's principal value of largest size. A coupling is the size of eQVzz/h, for the isotope's tabulated quadrupole moment Q (Stone, IAEA, INDC(NDS)-0833, 2021). A site's number counts its element's sites in the structure's order.", "Our tests had no ²H. Where water or a CH₃, NH₃ or NH₄ group turns, a measured coupling is an average, and can be far smaller.", "The remaining notes are on the crystal's structure and ground state.", "In a crystal of molecules, the gap in r²SCAN+rVV10 was typically 35 to 45% narrower than by G₀W₀ in our tests."], "caution": "Some of these results are doubtful; see the notes after them.", "structure": {"cell": {"a": 6.697, "b": 8.183, "c": 9.054, "alpha": 70.45, "beta": 80.52, "gamma": 78.24}, "sites": [["C", "2i", 0.0123, 0.0129, 0.2324], ["C", "2i", 0.0383, 0.1711, 0.6908], ["C", "2i", 0.1009, 0.664, 0.8732], ["C", "2i", 0.1708, 0.8373, 0.7755], ["C", "2i", 0.2266, 0.3199, 0.457], ["C", "2i", 0.2337, 0.2057, 0.7329], ["C", "2i", 0.2744, 0.3697, 0.5943], ["C", "2i", 0.3452, 0.878, 0.838], ["C", "2i", 0.4106, 0.0508, 0.7434], ["C", "2i", 0.4346, 0.7712, 0.9645], ["C", "2i", 0.4839, 0.4233, 0.5746], ["H", "2i", 0.0285, 0.353, 0.1766], ["H", "2i", 0.0506, 0.6599, 0.9952], ["H", "2i", 0.0926, 0.736, 0.2784], ["H", "2i", 0.0829, 0.0218, 0.1123], ["H", "2i", 0.1282, 0.0327, 0.2946], ["H", "2i", 0.1343, 0.819, 0.572], ["H", "2i", 0.1714, 0.4342, 0.3603], ["H", "2i", 0.158, 0.4804, 0.6088], ["H", "2i", 0.2247, 0.5543, 0.8725], ["H", "2i", 0.2025, 0.2344, 0.845], ["H", "2i", 0.3603, 0.2431, 0.4102], ["H", "2i", 0.3895, 0.6453, 0.0328], ["H", "2i", 0.3955, 0.6879, 0.4291], ["H", "2i", 0.4693, 0.0467, 0.6241], ["H", "2i", 0.4405, 0.192, -0.0025], ["H", "2i", 0.4636, 0.9283, 0.2057], ["H", "2i", 0.5023, 0.5392, 0.3225], ["O", "2i", 0.0659, 0.2145, 0.5208], ["O", "2i", 0.2487, 0.8308, 0.6202]], "relaxed_in": "r²SCAN+rVV10", "starting_structure": "a measured one from the Crystallography Open Database"}, "values": {"sites": {"C1": {"Vzz_1e21_V_per_m2": -0.37, "asymmetry": 0.49}, "C2": {"Vzz_1e21_V_per_m2": 3.94, "asymmetry": 0.03}, "C3": {"Vzz_1e21_V_per_m2": 0.27, "asymmetry": 0.34}, "C4": {"Vzz_1e21_V_per_m2": 3.06, "asymmetry": 0.01}, "C5": {"Vzz_1e21_V_per_m2": 4.16, "asymmetry": 0.14}, "C6": {"Vzz_1e21_V_per_m2": -0.26, "asymmetry": 0.78}, "C7": {"Vzz_1e21_V_per_m2": 0.63, "asymmetry": 0.71}, "C8": {"Vzz_1e21_V_per_m2": 3.28, "asymmetry": 0.47}, "C9": {"Vzz_1e21_V_per_m2": -0.78, "asymmetry": 0.57}, "C10": {"Vzz_1e21_V_per_m2": 2.2, "asymmetry": 0.49}, "C11": {"Vzz_1e21_V_per_m2": -0.66, "asymmetry": 0.46}, "H1": {"Vzz_1e21_V_per_m2": 2.79, "asymmetry": 0.03, "isotope": "2H", "quadrupole_coupling_size_MHz": 0.193, "highest_NQR_line_MHz": 0.146}, "H2": {"Vzz_1e21_V_per_m2": 2.82, "asymmetry": 0.02, "isotope": "2H", "quadrupole_coupling_size_MHz": 0.195, "highest_NQR_line_MHz": 0.147}, "H3": {"Vzz_1e21_V_per_m2": 2.57, "asymmetry": 0.04, "isotope": "2H", "quadrupole_coupling_size_MHz": 0.177, "highest_NQR_line_MHz": 0.135}, "H4": {"Vzz_1e21_V_per_m2": 2.7, "asymmetry": 0.03, "isotope": "2H", "quadrupole_coupling_size_MHz": 0.187, "highest_NQR_line_MHz": 0.141}, "H5": {"Vzz_1e21_V_per_m2": 2.66, "asymmetry": 0.04, "isotope": "2H", "quadrupole_coupling_size_MHz": 0.184, "highest_NQR_line_MHz": 0.14}, "H6": {"Vzz_1e21_V_per_m2": 3.49, "asymmetry": 0.18, "isotope": "2H", "quadrupole_coupling_size_MHz": 0.241, "highest_NQR_line_MHz": 0.192}, "H7": {"Vzz_1e21_V_per_m2": 2.73, "asymmetry": 0.07, "isotope": "2H", "quadrupole_coupling_size_MHz": 0.189, "highest_NQR_line_MHz": 0.145}, "H8": {"Vzz_1e21_V_per_m2": 2.66, "asymmetry": 0.01, "isotope": "2H", "quadrupole_coupling_size_MHz": 0.184, "highest_NQR_line_MHz": 0.138}, "H9": {"Vzz_1e21_V_per_m2": 2.81, "asymmetry": 0.02, "isotope": "2H", "quadrupole_coupling_size_MHz": 0.194, "highest_NQR_line_MHz": 0.147}, "H10": {"Vzz_1e21_V_per_m2": 2.74, "asymmetry": 0.03, "isotope": "2H", "quadrupole_coupling_size_MHz": 0.189, "highest_NQR_line_MHz": 0.143}, "H11": {"Vzz_1e21_V_per_m2": 2.6, "asymmetry": 0.06, "isotope": "2H", "quadrupole_coupling_size_MHz": 0.18, "highest_NQR_line_MHz": 0.137}, "H12": {"Vzz_1e21_V_per_m2": 2.93, "asymmetry": 0.06, "isotope": "2H", "quadrupole_coupling_size_MHz": 0.203, "highest_NQR_line_MHz": 0.155}, "H13": {"Vzz_1e21_V_per_m2": 2.76, "asymmetry": 0.04, "isotope": "2H", "quadrupole_coupling_size_MHz": 0.19, "highest_NQR_line_MHz": 0.145}, "H14": {"Vzz_1e21_V_per_m2": 2.66, "asymmetry": 0.04, "isotope": "2H", "quadrupole_coupling_size_MHz": 0.184, "highest_NQR_line_MHz": 0.14}, "H15": {"Vzz_1e21_V_per_m2": 2.95, "asymmetry": 0.06, "isotope": "2H", "quadrupole_coupling_size_MHz": 0.204, "highest_NQR_line_MHz": 0.156}, "H16": {"Vzz_1e21_V_per_m2": 2.75, "asymmetry": 0.03, "isotope": "2H", "quadrupole_coupling_size_MHz": 0.19, "highest_NQR_line_MHz": 0.144}, "H17": {"Vzz_1e21_V_per_m2": 2.73, "asymmetry": 0.04, "isotope": "2H", "quadrupole_coupling_size_MHz": 0.189, "highest_NQR_line_MHz": 0.144}, "O1": {"Vzz_1e21_V_per_m2": -19.3, "asymmetry": 0.87, "Vzz_axis": "at 89° to its shortest bond (to C)", "isotope": "17O", "quadrupole_coupling_size_MHz": 12.0, "highest_NQR_line_MHz": 3.23}, "O2": {"Vzz_1e21_V_per_m2": -17.1, "asymmetry": 0.92, "Vzz_axis": "at 90° to the line to its nearest atom, an H", "isotope": "17O", "quadrupole_coupling_size_MHz": 10.6, "highest_NQR_line_MHz": 2.84}}}, "ground_state": {"method": "r²SCAN+rVV10", "program": "dft", "energy_above_hull_meV_per_atom": 139, "magnetic_order": "none"}, "notes_on_the_results": {"notes": ["By Löwdin's projections, O1's p orbital along the axis of Vzz holds 1.90 electrons, and the two across it 1.42 each on average; O2's p orbital along the axis of Vzz holds 1.92 electrons, and the two across it 1.49 each on average. These counts move charge from anions to cations, so they compare only between sites with like neighbours, and to about 0.03 electron. In our tests such counts followed large changes of a gradient, but not always those of about 10%.", "Where the asymmetry is near 1, Vzz's sign and axis say little.", "The remaining notes are on the crystal's structure and ground state.", "Its volume ends 6% smaller than in the measured structure from which it began. The calculation leaves out thermal and zero-point expansion."]}, "run_times": {"this_property": ["r²SCAN+rVV10 single point with electric field gradients (60 atoms, 96 k-points): 21 s on 16 vCPUs (AMD EPYC).", "r²SCAN+rVV10 single point (60 atoms, 96 k-points): 27 s on 16 vCPUs (AMD EPYC).", "Together these used 13 vCPU-minutes."]}}